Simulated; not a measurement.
{"formula": "Ni4CoO8", "space_group": "C2/m", "property": "orbital make-up of the electronic states", "method": {"name": "r²SCAN+U (U = 2.4 eV on Ni and 2.3 eV on Co), with Löwdin's projections of the states", "program": "our DFT code", "known_error": "In our tests on eleven compounds of Cr to Ni, VASP's U, which acts on other orbitals than our DFT code's, gave the d states 1 to 9 points more of the valence edge, in one made the lowest empty state another band's, and moved the d states' centre up by up to 0.4 eV and the anion's p down by up to 0.6 in the five where those were compared, while another choice of orbitals often changes a share by 10 to 60% of itself."}, "notes": ["Our DFT code projects the states on free atoms' orbitals, made orthogonal by Löwdin's method, and our own script averages over energy, so counts and shares are approximate.", "A shell's centre is the mean energy of the middle 80% of its filled states, over all its element's atoms, and its marks are the means around their 10% and 90% points. Its count includes its share of the bonds, so a formally empty shell has one too.", "What a shell has below the lowest energy that is counted, as in the 2s bands of N, O and F, is left out, so its count can be short.", "Energies are from the Fermi level, and states are counted down to −12 eV. A shell may have gaps between its marks, so its centre is a mean and needn't be a level. Weight in a distant band can pull a mark far out, and the centre too.", "The U lowers the filled states of the shell that it acts on and raises the empty ones, so these figures depend on its size.", "Densities of states are of both spins, and are converged to about 5%, except beside narrow peaks and in dips. Those at the Fermi level are averaged over about 0.1 eV, so beside a steep edge they take in its tail.", "The rest of the states lies in shells that aren't named, such as most elements' outer s, or in no orbital, as between the atoms. Most metals' empty p shells aren't projected on, so their neighbours' counts and shares take in part of that weight.", "The remaining notes are on the crystal's structure and ground state.", "r²SCAN+U can choose the wrong magnetic order, or give one to a crystal that really has none."], "caution": "The crystal's structure or ground state is in some doubt; see the notes after the results.", "values": {"filled_shells": {"Ni 3d": {"electrons_per_atom": 8.0, "centre_eV": -3.79, "lower_mark_eV": -6.3, "upper_mark_eV": -1.8}, "Co 3d": {"electrons_per_atom": 7.2, "centre_eV": -2.12, "lower_mark_eV": -5.4, "upper_mark_eV": -0.5}, "O 2p": {"electrons_per_atom": 4.9, "centre_eV": -3.63, "lower_mark_eV": -6.4, "upper_mark_eV": -1.1}}, "states_at_the_fermi_level_per_eV_per_atom": 0.12, "mean_states_per_eV_per_atom_in_ranges_from_the_fermi_level": {"−1.5 to 0 eV": 0.67, "−0.3 to 0 eV": 0.12, "0 to 0.3 eV": 0.11, "0 to 1.5 eV": 0.13}, "shares_at_the_fermi_level_percent": {"O 2p": 63, "Ni 3d": 27, "Co 3d": 8, "the rest": 3}, "states_at_the_fermi_level_per_eV_per_atom_of_its_element": {"Ni 3d": 0.1, "Co 3d": 0.12, "O 2p": 0.12}}, "structure": {"cell": {"a": 9.774, "b": 5.6, "c": 5.719, "beta": 124.12}, "sites": [["Ni", "2a", 0, 0, 0], ["Ni", "2d", 0, 0.5, 0.5], ["Ni", "4e", 0.25, 0.25, 0], ["Co", "2b", 0, 0.5, 0], ["O", "4i", 0.2489, 0, 0.2135], ["O", "4i", 0.2655, 0, 0.7981], ["O", "8j", 0.0208, 0.2637, 0.7876]], "relaxed_in": "r²SCAN+U (U = 2.4 eV on Ni and 2.3 eV on Co)", "starting_structure": "a calculated one from the Materials Project"}, "ground_state": {"method": "r²SCAN+U", "program": "our DFT code", "energy_above_hull_meV_per_atom": 75, "magnetic_order": "ferromagnetic"}, "notes_on_the_results": {"notes": ["Within 1.5 eV of the Fermi level the density of states, per eV and atom and averaged over about 0.1 eV, is highest (1.11) at −1.30 eV. Within 1.5 eV of the Fermi level it is lowest (0.012) at +1.00 eV.", "The remaining notes are on the crystal's structure and ground state.", "The electrons with a U may settle in several states, and this is the lowest that a search found in this cell.", "The crystal comes out as a metal with its U, which suits insulators: a U favours moments, and an order of charges or orbitals that would open a gap can be missed."]}, "run_times": {"this_property": ["Our DFT code, r²SCAN+U single point with density of states (13 atoms, 648 k-points, 3,584-point k-mesh for the density of states, spin-polarised): 2.5 min on 16 vCPUs (AMD EPYC)."]}}